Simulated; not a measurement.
{"formula": "MgRhIr2", "space_group": "Imm2", "property": "electron–phonon coupling and superconductivity", "method": {"name": "Harmonic phonons and their coupling to the electrons by linear response in r²SCAN, without spin–orbit coupling, and then the isotropic Eliashberg equations, with an assumed μ* of 0.13, the conventional value (arXiv:cond-mat/9604124), which we take at the phonons' root mean square energy", "program": "dft", "known_error": "In our tests on 39 superconductors it gave 0.3 to 5.5 times the measured transition temperature, and typically 1.3 times, on 20 its λ was typically 1.5 times the value inferred from experiment, and a few metals that hardly superconduct, or don't, got transitions of up to 12 K."}, "notes": ["The mesh of phonons stands for a supercell 12 Å wide. The electrons' smearing of 0.4 eV, with which the phonons were calculated, can hide a weak charge-density wave. For the sums over the Fermi surface, the phonons and their coupling were interpolated onto a much denser mesh.", "With an eighth of the points on the mesh for the Fermi surface, λ comes out within 1%. The full mesh's density of states is within 3% of the converged one. The phonons' own mesh wasn't refined. At q = (0, 0.5, 0.5) and q = (0.5, 0, 0.5) in the reciprocal axes of the cell that is given, where a distortion would double the primitive cell, the phonons are merely interpolated, so an instability there could be missed.", "Spin–orbit coupling is left out, which may matter with Ir.", "A transition temperature of zero means that none was found down to 0.1 K."], "structure": {"cell": {"a": 2.747, "b": 8.792, "c": 4.731}, "sites": [["Mg", "2a", 0, 0, 0], ["Rh", "2b", 0, 0.5, 0.0148], ["Ir", "4d", 0, 0.2453, 0.3312]], "relaxed_in": "r²SCAN", "starting_structure": "a calculated one, made by putting other elements into a structure from the Materials Project or the Crystallography Open Database and relaxing it with the learned potential PET-OMat"}, "values": {"electron_phonon_coupling_lambda": 0.27, "lambda_by_the_element_that_moves": {"Mg": 0.01, "Rh": 0.06, "Ir": 0.2}, "three_lowest_branches_share_of_lambda_percent": 38, "most_strongly_coupled_share_of_the_zone_that_gives_half_of_lambda_percent": 35, "superconducting_temperature_K": 0.0, "superconducting_temperature_at_other_mu_star_K": {"0.10": 0, "0.16": 0}, "superconducting_temperature_anisotropic_K": 0.0, "sommerfeld_coefficient_with_phonon_enhancement_mJ_per_K2_per_mol_of_formula_units": 5.7, "states_of_both_spins_at_fermi_level_per_eV_per_atom": 0.48, "plasma_energy_eV": 5.6, "root_mean_square_fermi_speed_1e6_m_per_s": 0.6, "coupling_weighted_logarithmic_mean_phonon_energy_meV": 17, "coupling_weighted_root_mean_square_phonon_energy_meV": 19, "lambda_times_mean_square_phonon_energy_meV2": 94, "phonon_energy_below_which_half_of_lambda_lies_meV": 17, "highest_phonon_energy_meV": 50}, "ground_state": {"method": "r²SCAN", "program": "dft", "energy_above_hull_meV_per_atom": 0, "magnetic_order": "none"}, "run_times": {"this_property": ["r²SCAN single point (4 atoms, 160 k-points): 7 s on 4 vCPUs (Intel Xeon).", "r²SCAN relaxation (4 atoms, 648 k-points, 3 steps): 18 s on 4 vCPUs (Intel Xeon).", "r²SCAN relaxation (4 atoms, 3,645 k-points, 3 steps): 19 s on 16 vCPUs (Intel Xeon).", "r²SCAN DFPT electron–phonon coupling with its ground state, Boltzmann resistivity and Eliashberg equations (4 atoms, 972 k-points, 36-point q-mesh, 18,432-point fine k- and q-mesh): 16 min on 60 vCPUs (Intel Xeon).", "Together these used 16 vCPU-hours."]}}